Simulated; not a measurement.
{"property": "core-level binding energies and their shifts (XPS)", "surface": "fluorinated monoclinic HfO₂(-111), with 18.3 F per nm²", "species": "EtOH (ethanol), adsorbed whole. Its O is bonded to 1 Hf of the surface. It donates 1 hydrogen bond. Within the slab 1 Hf–F bond opened.", "structure_from": "r²SCAN+rVV10 in our DFT code relaxed it, after a search with a learned potential. It's the lowest structure found in which the adsorbate stays whole, and its reactions, which may lead lower, weren't searched for. In that functional it lies at -1.45 eV from the clean slab and the free adsorbate.", "series": ["Core levels after adsorption of water and the alcohols, ROH, on fluorinated monoclinic HfO₂(-111), with 18.3 F per nm², changing the group R", "Core levels after adsorption of ethyl compounds, EtX, on fluorinated monoclinic HfO₂(-111), with 18.3 F per nm², changing the head group X", "Core levels after adsorption of EtOH on fluorinated crystalline oxides, changing the oxide", "Core levels after adsorption of EtOH on monoclinic HfO₂(-111), changing how the surface is ended"], "slab": "The slab was cut from the bulk crystal, with 3 trilayers, of which the lowest is held. Some of the top layer's O were each exchanged for two F, at places that were sought with the learned potential PET-MAD and ranked in r²SCAN+rVV10. That layer is an oxyfluoride, with about a quarter of the F below the surface. Its back has the same ending, which is held too. Here its cell has 48 F, 36 Hf, 49 O, 2 C and 6 H in all, on 1.31 nm², which makes 0.76 of the added species per nm². The clean face is metastable, as a rearranged form of a slab of 132 atoms lies about 2.0 eV lower in r²SCAN+rVV10.", "definition": "A binding energy is the energy that takes one electron out of that atom's core shell, with the other electrons relaxed and the nuclei held, as in the main line of an X-ray photoelectron spectrum (XPS). It counts from the clean face's vacuum level, with the substrate's own lines held where they are on the clean face, as spectra are aligned in practice. A measured spectrum counts from the sample's Fermi level, and so lies several eV lower, so it's the distances between the lines here, the substrate's included, that compare with one. A shift is this line less the other, so that a positive one is a higher binding energy. Its initial-state part is the change in the depth of the shell's Kohn–Sham level without a hole, and its final-state part is the rest, which is negative where the hole is better screened. Satellites, multiplets and vibrations are left out.", "method": "Plane-wave PAW DFT in VASP 6.6.1, in r²SCAN, HSE06 and PBEsol, all on that one structure, with a cutoff of 450 eV, real-space projectors, Gaussian smearing of 0.05 eV, the Γ point, and the Coulomb kernel cut off across the vacuum. The PAW files are F, Hf_sv_GW, O, C and H. Each energy is the difference of two self-consistent total energies, with and without the hole (ΔSCF). The hole is spherical and has no spin, and the rest of the core is frozen. The runs have no spin. The electron leaves the slab. Our own classical correction turns the thin slab, with a hole in every cell, into a thick solid with one hole. It treats the hole as a charge in a layered dielectric (after Komsa and Pasquarello, Phys. Rev. Lett. 110, 095505, 2013), whose permittivity is the slab's own answer to a field in r²SCAN. With a hole the bands' fillings are held, with few or no empty bands, so VASP's warnings of too few bands and of their order are expected. The energy is minimised until a step gains under 3 meV, or for at most 16 steps (twice, if those still gain over 30), in PBEsol from the ground state's orbitals, and then in each other functional from the last one's. That aims at the state which grows out of the ground state, though where the hole pulls an empty level down, electrons can drift into it. Charges are Bader's, from critic2, and count the hole's own. They're only a rough guide to a shift, since a hole makes its atom's basin swell, and the border between two atoms of one element moves easily. So a species' gain of Bader electrons overstates what the hole draws from the slab, most of all where its atom is bonded to the surface. A bond here is a distance within about 0.4 Å of the sum of two covalent radii.", "scale": "The calculation gives only differences, so each functional is made to match one measured line of each element, which no shift depends on: O 1s at 539.9 eV in H2O gas (as given by Ozaki et al., 2016); C 1s at 290.84 eV in CH4 gas (as given by Wang and Chong, 2025); Hf 4f7/2 at 14.2 eV from the Fermi level in hafnium (as given by the X-Ray Data Booklet), with HSE06 made to match r²SCAN on HfCl4 gas instead; F 1s at 694.31 eV in HF gas (as given by Beach, 1985). ", "known_errors": "Our lab check was on OH, water and small molecules on oxides, half of them on TiO₂. r²SCAN missed 14 measured shifts between two lines of one element in one sample by 0.30 eV on average, or 11% of their mean size (HSE06 by 0.31 eV and PBEsol by 0.29 eV), and by 1.1 at most, and had the right sign in 14 of the 14 of 0.2 eV or more. It missed 4 distances between lines of unlike elements by 0.34 eV on average, or 0.16% (HSE06 by 0.26 eV and PBEsol by 0.53 eV), and by 0.5 at most. That met our own marks. It had no case like this one, with such a species on this sort of substrate, so these values' errors may be larger. A transition metal's own line in a compound is less sure: r²SCAN missed 6 measured shifts of Ti, Cr, Fe and Co between gases by 0.45 eV on average, or 18% (HSE06 by 0.30 eV). The scale of Hf is set in a metallic crystal, and carries over to other materials less well. On such scales r²SCAN's binding energies of gases were off from measurements by -0.1 to +0.1 eV for Sn, -1.2 to -0.3 eV for Ti, -1.1 to -0.3 eV for Cr, +0.3 to +0.4 eV for Fe and +0.2 to +0.9 eV for Co (at most 0.3%), and no other element was tested. A distance between such a line and another element's has that error too, and shifts between like compounds should be surer. On the molecules by which we chose the PAW files, r²SCAN's shifts differed on average from those of all-electron PySCF, whose whole core relaxes, by 0.03 eV for O (2%; 8 molecules; 0.05 eV in the final-state part alone), 0.05 eV for C (1%; 10 molecules; 0.03 eV in the final-state part alone), 0.04 eV for Hf (2%; 3 molecules; 0.25 eV in the final-state part alone) and 0.03 eV for F (3%; 8 molecules; 0.01 eV in the final-state part alone). In tests on a few insulators and semiconductors, a line moved by 0.03 eV on average and 0.16 at most with the holes twice as far apart, at the same coverage (21 holes, in PBEsol); by 0.03 eV on average and 0.10 at most with a thicker slab (9 holes, in PBEsol); by 0.01 eV on average and 0.08 at most with a finer k-mesh (15 holes, in PBEsol); by 0.03 eV on average and 0.13 at most with a cutoff of 600 eV and exact projectors (9 holes, in r²SCAN). Between our thin slabs of one compound, the distance of the substrate's own lines from each other varies by up to about 0.4 eV (0.7 in SrTiO₃). No shift of a surface species from a free molecule was checked against measurements, and such a one also has the error of the face's vacuum level. The lines are for this coverage, and include the field of the species in the other cells. In three PBEsol tests outside metals, a quarter of the coverage moved a line by 0.14 to 0.37 eV, or 14 to 27% of the species' change to the vacuum level. A line also depends on its structure: bonds 0.02 Å shorter moved one molecule's Hf 4f by 0.22 eV.", "substrate": {"about": "Its own lines are of a hole on one atom near the clean slab's middle, which is only 5 Å under its outermost atoms, moved by their initial-state shifts to the mean of that element's atoms there.", "binding_energy_eV": {"Hf 4f7/2": {"r²SCAN": 23.8, "HSE06": 23.9, "PBEsol": 23.3}, "O 1s": {"r²SCAN": 537.84, "HSE06": 537.95, "PBEsol": 537.83}}, "standard_deviation_of_those_atoms'_levels_in_r²SCAN_eV": {"Hf": 0.08, "O": 0.21}, "electronic_permittivity_in_the_slab's_middle_in_r²SCAN": 4.4, "change_of_the_vacuum_level_from_the_clean_face's_in_r²SCAN_eV": -0.62}, "lines": [{"line": "O 1s", "atom": "O1", "which_is": "O in EtOH, bonded to H and C, and to Hf of the surface", "atoms_like_it_with_itself": 1, "bond_lengths_ang": {"H": [0.98], "C": [1.47], "surface Hf": [2.23]}, "hydrogen_bonds": ["donated to F, 1.62 Å from the H"], "height_over_the_clean_face's_outermost_heavy_atom_ang": 0.0, "binding_energy_eV": {"r²SCAN": 539.78, "HSE06": 539.83, "PBEsol": 539.73}, "shifts": [{"from": "the substrate's own line", "eV": {"r²SCAN": 1.94, "HSE06": 1.88, "PBEsol": 1.9}, "initial-state_part_in_r²SCAN_eV": 0.61, "final-state_part_in_r²SCAN_eV": 1.33}, {"from": "free EtOH's O bonded to H and C", "eV": {"r²SCAN": 1.01, "HSE06": 1.07, "PBEsol": 0.9}, "initial-state_part_in_r²SCAN_eV": 2.92, "final-state_part_in_r²SCAN_eV": -1.91}], "in_r²SCAN": {"bader_charge_without_and_with_the_hole_e": [-1.24, -0.77], "species'_gain_of_bader_electrons_with_the_hole": 0.18, "correction_for_the_hole's_images_already_included_eV": 2.63}}, {"line": "C 1s", "atom": "C2", "which_is": "C in EtOH, bonded to 2 H, O and C", "atoms_like_it_with_itself": 1, "bond_lengths_ang": {"H": [1.09, 1.09], "O": [1.47], "C": [1.51]}, "height_over_the_clean_face's_outermost_heavy_atom_ang": 1.3, "binding_energy_eV": {"r²SCAN": 292.87, "HSE06": 292.97, "PBEsol": 292.79}, "shifts": [{"from": "free EtOH's C bonded to 2 H, O and C", "eV": {"r²SCAN": 0.53, "HSE06": 0.59, "PBEsol": 0.43}, "initial-state_part_in_r²SCAN_eV": 1.73, "final-state_part_in_r²SCAN_eV": -1.2}], "in_r²SCAN": {"bader_charge_without_and_with_the_hole_e": [0.38, -0.6], "species'_gain_of_bader_electrons_with_the_hole": 0.12, "correction_for_the_hole's_images_already_included_eV": 2.78}}, {"line": "C 1s", "atom": "C3", "which_is": "C in EtOH, bonded to 3 H and C", "atoms_like_it_with_itself": 1, "bond_lengths_ang": {"H": [1.09, 1.09, 1.09], "C": [1.51]}, "height_over_the_clean_face's_outermost_heavy_atom_ang": 1.7, "binding_energy_eV": {"r²SCAN": 291.07, "HSE06": 291.1, "PBEsol": 291.02}, "shifts": [{"from": "free EtOH's C bonded to 3 H and C", "eV": {"r²SCAN": 0.33, "HSE06": 0.35, "PBEsol": 0.25}, "initial-state_part_in_r²SCAN_eV": 1.4, "final-state_part_in_r²SCAN_eV": -1.07}], "in_r²SCAN": {"bader_charge_without_and_with_the_hole_e": [0.01, -1.13], "species'_gain_of_bader_electrons_with_the_hole": 0.08, "correction_for_the_hole's_images_already_included_eV": 2.88}}, {"line": "Hf 4f7/2", "atom": "Hf4", "which_is": "surface Hf bonded to 3 O and 4 F, and to O of the species", "atoms_like_it_with_itself": 1, "bond_lengths_ang": {"O": [1.96, 2.08, 2.3], "F": [2.04, 2.06, 2.12, 2.42], "species O": [2.23]}, "height_over_the_clean_face's_outermost_heavy_atom_ang": -2.1, "binding_energy_eV": {"r²SCAN": 24.8, "HSE06": 24.94, "PBEsol": 24.24}, "shifts": [{"from": "the substrate's own line", "eV": {"r²SCAN": 1.0, "HSE06": 1.04, "PBEsol": 0.94}, "initial-state_part_in_r²SCAN_eV": 0.75, "final-state_part_in_r²SCAN_eV": 0.25}], "in_r²SCAN": {"bader_charge_without_and_with_the_hole_e": [2.73, 2.91], "correction_for_the_hole's_images_already_included_eV": 2.31}}, {"line": "F 1s", "atom": "F5", "which_is": "surface F bonded to Hf", "atoms_like_it_with_itself": 1, "bond_lengths_ang": {"Hf": [1.91]}, "height_over_the_clean_face's_outermost_heavy_atom_ang": -0.5, "binding_energy_eV": {"r²SCAN": 691.15, "HSE06": 691.14, "PBEsol": 691.07}, "in_r²SCAN": {"bader_charge_without_and_with_the_hole_e": [-0.68, 0.05], "correction_for_the_hole's_images_already_included_eV": 2.41}}, {"line": "Hf 4f7/2", "atom": "Hf6", "which_is": "surface Hf bonded to 4 F and 4 O", "atoms_like_it_with_itself": 1, "bond_lengths_ang": {"F": [1.94, 2.08, 2.18, 2.22], "O": [2.08, 2.14, 2.21, 2.36]}, "height_over_the_clean_face's_outermost_heavy_atom_ang": -2.3, "binding_energy_eV": {"r²SCAN": 24.86, "HSE06": 24.97, "PBEsol": 24.3}, "shifts": [{"from": "the substrate's own line", "eV": {"r²SCAN": 1.05, "HSE06": 1.07, "PBEsol": 1.0}, "initial-state_part_in_r²SCAN_eV": 0.75, "final-state_part_in_r²SCAN_eV": 0.3}], "in_r²SCAN": {"bader_charge_without_and_with_the_hole_e": [2.73, 2.92], "correction_for_the_hole's_images_already_included_eV": 2.28}}], "agreement_of_the_functionals": {"shifts_whose_sign_they_agree_on": 6, "shifts_whose_sign_they_disagree_on": 0, "their_mean_span": "0.11 eV, or 11% of the shifts' mean size"}, "clean_face's_top_atoms'_binding_energies_in_r²SCAN_eV": ["F bonded to Hf, 0.0 Å deep: 690.96", "Hf bonded to 5 F and 3 O, 1.8 Å deep: 24.59", "O bonded to 3 Hf, 1.9 Å deep: 538.40", "F bonded to 2 Hf, 0.9 Å deep: 692.22", "F bonded to 3 Hf, 1.4 Å deep: 693.89", "Hf bonded to 5 F and 4 O, 2.1 Å deep: 25.17", "Hf bonded to 3 O and 4 F, 2.2 Å deep: 24.73", "Hf bonded to 3 F and 4 O, 2.7 Å deep: 24.60"], "structure": {"about": "In Å, with z along the outward normal. The atoms with lines are numbered, and the rest of the species and the slab's nearest atoms follow.", "cell_ang": [[11.87, 0.0, 0.0], [-4.945, 11.033, 0.0], [0.0, 0.0, 24.0]], "atoms": ["O1 0.00 0.00 0.00", "C2 0.14 -0.78 1.24", "C3 -1.18 -1.38 1.64", "Hf4 0.69 -0.34 -2.09", "F5 -4.14 3.20 -0.49", "Hf6 -1.79 1.98 -2.28", "H -1.52 -2.11 0.91", "H -1.95 -0.61 1.76", "H -1.06 -1.89 2.60", "H 0.52 -0.08 1.99", "H 0.89 -1.53 1.04", "H -0.84 0.51 0.05", "F -2.19 1.13 -0.59", "Hf -5.05 3.36 -2.16", "O 0.24 1.56 -2.06", "F 2.20 -0.89 -0.83", "F -0.48 -1.97 -1.59", "O 0.61 -0.79 -4.12", "F -1.04 3.39 -0.94", "F 2.61 0.12 -2.88", "O -1.44 -0.04 -2.89", "F -3.01 3.75 -2.66", "O -2.17 1.94 -4.46", "F -3.92 1.38 -2.38", "F -4.35 7.45 0.01", "O -0.56 3.75 -3.24", "F 1.76 -2.47 -2.51", "F -1.90 -3.81 -0.98", "F -6.24 1.84 -1.45", "O -5.47 5.26 -1.87", "F -3.43 -1.44 -1.13", "F -2.78 5.94 -1.15", "F -4.88 0.19 0.03", "Hf 1.05 3.39 -1.79", "F 2.76 2.15 -1.16", "Hf 3.78 -1.73 -2.10"]}, "run_times": ["the ground state of a slab in VASP, in PBEsol and then r²SCAN and then HSE06, with its answer to a field (141 atoms): 5,039 s on 16 vCPUs (AMD EPYC).", "a core hole of a slab in VASP, in PBEsol and then r²SCAN and then HSE06, 6 runs (141 atoms): 1,823 to 3,092 s each on 16 vCPUs (AMD EPYC, Intel Xeon)."]}